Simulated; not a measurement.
{"formula": "Na3La2NdTe6", "space_group": "C2/m", "property": "band gap", "method": {"name": "HSE06, without phonons or spin–orbit coupling, but for the values that name the coupling", "program": "our DFT code", "known_error": "In our tests on six semiconductors with 4f electrons in the core, HSE06's gap was narrower than the measured one, mostly an edge of absorption, by 0.35 eV on average and by up to 0.6."}, "notes": ["HSE06's band edges were sought on its k-mesh, at points where the ground state's bands lie at or near their edges, and where its own levels pointed to a narrower gap. So a place that symmetry doesn't fix is usually taken from those bands, and is only rough.", "Real 4f levels can lie within the gap, and absorb light below it.", "Coordinates of k are in the reciprocal axes of the conventional cell.", "The remaining notes are on the crystal's structure and ground state.", "Nd is calculated as trivalent, with its 4f electrons held in the core, so their moment and levels are left out. Its PAW file is pslibrary's, regenerated with an added f projector that was set by agreement with VASP.", "The ground state's values with spin–orbit coupling are our DFT code's without it, plus the changes that VASP finds in r²SCAN, since our DFT code can't add it with our PAW files that hold 4f electrons in the core."], "caution": "The crystal's structure or ground state is in some doubt; see the notes after the results.", "structure": {"cell": {"a": 7.939, "b": 13.748, "c": 7.867, "beta": 109.65}, "sites": [["Na", "2a", 0, 0, 0], ["Na", "4g", 0, 0.3327, 0], ["La", "4h", 0, 0.1666, 0.5], ["Nd", "2d", 0, 0.5, 0.5], ["Te", "4i", 0.2525, 0, 0.7448], ["Te", "8j", 0.2463, 0.3354, 0.7451]], "relaxed_in": "r²SCAN+rVV10", "starting_structure": "a calculated one from the Alexandria database"}, "values": {"band_gap_eV": 1.93, "gap_type": "indirect", "valence_top_at": "near k = (0.19, 0.11, −0.05)", "conduction_bottom_at": "zone-boundary point k = (0, 1, 0)", "least_direct_gap_eV": 2.34, "least_direct_gap_at": "near k = (0, 0.78, 0)", "band_gap_with_spin_orbit_eV": 1.69, "least_direct_gap_with_spin_orbit_eV": 2.22}, "ground_state": {"method": "r²SCAN+rVV10", "program": "our DFT code", "energy_above_hull_meV_per_atom": 0, "band_gap_eV": 1.65, "band_gap_with_spin_orbit_eV": 1.41, "magnetic_order_without_4f_moments": "none"}, "notes_on_the_results": {"notes": ["The gap with spin–orbit coupling is HSE06's, less the 0.24 eV that the coupling takes from the gap in VASP's r²SCAN on this structure. That is only an estimate, and may be too wide, since VASP's band edges weren't searched for. The least direct gap with it is estimated in the same way. The coupling can't be added in our DFT code, since our PAW files with 4f electrons in the core are only scalar-relativistic.", "The remaining notes are on the crystal's structure and ground state.", "The ground state's band edges weren't searched for again with spin–orbit coupling, so its gap with that may be too wide."]}, "run_times": {"this_property": ["Our DFT code, HSE06 single point with band energies (12 atoms, 3×3×3 k-mesh, bands at 8 k-points): 2.4 min on 16 vCPUs (AMD EPYC)."]}}